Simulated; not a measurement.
{"formula": "Ca3Cu2In9", "space_group": "Immm", "property": "relaxed structure and formation energy", "method": {"name": "r²SCAN", "program": "dft", "known_error": "On alloys and other crystals with few anions or none in our tests, it missed measured formation enthalpies by 0.05 eV per atom and volumes by 1.5% on average. Its competing phases and elements may have used any of our builds. Put on one zero, their energies agreed within 0.13 meV per atom in nine of ten, but about one magnetic run in fifty ended in another state."}, "notes": ["The hull is built from a list of measured and predicted phases of these elements, in the same method. Most of those were relaxed by a learned potential and then loosely by DFT, which in a few left the potential's cell as it was.", "In our tests the cohesive energies of 22 transition metals missed by 0.4 eV per atom on average, and a compound carries its elements' errors in proportion.", "The states at the Fermi level are averaged over about 0.1 eV.", "A label such as Ca1 counts that element's sites, in the structure's order.", "The formation energy is relative to fcc Ca, fcc Cu and tetragonal In.", "Our list of phases has no other structure of this formula, so none was compared."], "values": {"formation_energy_eV_per_atom": -0.337, "energy_above_hull_meV_per_atom": 71, "cohesive_energy_eV_per_atom": 2.88, "band_gap_eV": 0.0, "states_at_fermi_level_per_eV_per_atom": 0.3, "unenhanced_sommerfeld_coefficient_mJ_per_K2_per_mol_of_atoms": 0.71, "density_g_per_cm3": 6.34, "volume_Å3_per_atom": 23.94, "magnetic_order": "none", "dimensions_of_bonding": 3, "is_polar": false, "nearest_neighbours_Å": {"Cu–In": 2.75, "In–In": 2.88, "Ca–Cu": 3.32, "Ca–In": 3.37}, "neighbours": {"Ca1": "12 In (8 at 3.37 and 4 at 3.61 Å), 4 Cu at 4.05 Å and 2 Ca at 4.11 Å", "Ca2": "2 Cu at 3.32 Å, 14 In (10 at 3.37 to 3.44 and 4 at 3.92 to 4.08 Å) and 1 Ca at 4.11 Å", "Cu": "8 In (2 at 2.75, 4 at 2.91 and 2 at 3.15 Å) and 2 Ca at 3.32 Å", "In1": "4 In at 2.93 Å, 4 Cu at 3.15 Å and 4 Ca at 3.42 Å [cuboctahedron]", "In2": "4 In (2 at 2.88, 1 at 2.93 and 1 at 3.01 Å), 2 Cu at 2.91 Å and 4 Ca (2 at 3.37, 1 at 3.61 and 1 at 3.92 Å) [1 more In at 3.54 Å]", "In3": "1 Cu at 2.75 Å, 4 In (3 at 2.88 and 1 at 3.01 Å) and 4 Ca (2 at 3.37 and 2 at 3.44 Å)"}, "lowest_mixture_of_other_formulas": [{"formula": "CaIn2", "space_group": "P6_3/mmc", "share_of_atoms": 0.643, "formation_energy_eV_per_atom": -0.594, "structure_is_from": "the Materials Project"}, {"formula": "CuIn2", "space_group": "Fm-3m", "share_of_atoms": 0.214, "formation_energy_eV_per_atom": -0.078, "structure_is_by_analogy": true}, {"formula": "CuIn", "space_group": "P6/mmm", "share_of_atoms": 0.143, "formation_energy_eV_per_atom": -0.061, "structure_is_from": "Alexandria"}], "energy_above_that_mixture_meV_per_atom": 71}, "structure": {"cell": {"a": 4.604, "b": 10.969, "c": 13.276}, "sites": [["Ca", "2a", 0, 0, 0], ["Ca", "4i", 0, 0, 0.3097], ["Cu", "4h", 0, 0.1961, 0.5], ["In", "2d", 0.5, 0, 0.5], ["In", "8l", 0, 0.2871, 0.1333], ["In", "8l", 0, 0.3689, 0.35]], "relaxed_in": "r²SCAN", "before_relaxation": {"source": "a calculated one from the Alexandria database", "space_group": "Immm", "cell": {"a": 4.801, "b": 10.798, "c": 13.319}, "sites": [["Ca", "2a", 0, 0, 0], ["Ca", "4i", 0, 0, 0.2977], ["Cu", "4h", 0, 0.1617, 0.5], ["In", "2d", 0.5, 0, 0.5], ["In", "8l", 0, 0.2877, 0.142], ["In", "8l", 0, 0.3635, 0.3631]]}}, "notes_on_the_results": {"notes": ["DFT reaches this structure both by itself and after a learned potential has taken the relaxation's first steps. No distortion of lower symmetry was looked for, except any that an order of spins or orbitals brings, so the crystal may be unstable against one.", "No moments survive from a start with parallel spins."]}, "run_times": {"relaxation_and_ground_state": ["The learned potential PET-MAD, first guess at the structure, which DFT may not use (14 atoms): 7 s on 4 vCPUs (AMD EPYC).", "r²SCAN single point, 4 runs (14 atoms): from 15 s (96 k-points, light settings) to 32 s (96 k-points, spin-polarised, light settings) on 4 vCPUs (Intel Xeon), summing to 84 s.", "r²SCAN single point (14 atoms, 288 k-points): 13 s on 16 vCPUs (Intel Xeon).", "r²SCAN relaxation, 4 runs (14 atoms): from 6 s (48 k-points, 4 steps) to 28 s (288 k-points, 5 steps) on 16 vCPUs (Intel Xeon), summing to 77 s.", "r²SCAN single point with band energies (14 atoms, 135 k-points, bands at 126 k-points): 26 s on 16 vCPUs (Intel Xeon).", "Together these used 37 vCPU-minutes."]}}